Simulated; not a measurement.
{"formula": "LaY4Sc", "space_group": "C2/m", "property": "magnetic moments under pressure", "method": {"name": "r²SCAN, from cells of slightly less and more volume with the shape and atoms relaxed, at 0 K", "program": "dft", "known_error": "In our tests of r²SCAN on three strongly magnetic metals, the net moment's fall with pressure was within 12% of the measured one in two of them, but three times too small in YFe₂, and in 29 crystals whose d ln m/d ln V was 1 or more, another meta-GGA found no magnetic order in half, and typically differed by a factor of two in the rest."}, "notes": ["The remaining notes are on the crystal's structure and ground state.", "r²SCAN can give a metal moments that are too large, or that the real one lacks, and can choose the wrong order."], "values": {"log_moment_slope_with_log_volume": 1.89, "hydrostatic_bulk_modulus_GPa": 35.9}, "structure": {"cell": {"a": 11.331, "b": 5.13, "c": 7.154, "beta": 108.86}, "sites": [["La", "2a", 0, 0, 0], ["Y", "4i", 0.3346, 0, 0.6644], ["Y", "4i", 0.3365, 0, 0.1707], ["Sc", "2c", 0, 0, 0.5]], "relaxed_in": "r²SCAN", "starting_structure": "a calculated one from the Alexandria database"}, "ground_state": {"method": "r²SCAN", "program": "dft", "energy_above_hull_meV_per_atom": 80, "magnetic_order": "antiferromagnetic"}, "notes_on_the_results": {"notes": ["With 2% less and more volume (steps of 0.02 in ln V), and the shape and atoms relaxed, in the same magnetic order, the pressure changes by +0.74 and −0.70 GPa, which is a bulk modulus of 35.9 GPa. Each 1% of volume changes a by 0.34%, b by 0.40% and c by 0.31%, and the angles too.", "The integral of the spin density's size, which is 0.65 μB per atom, changes by −3.79% when squeezed and by +3.79% when stretched, so d ln m/d ln V is 1.89."]}, "run_times": {"this_property": ["r²SCAN relaxation in a fixed cell, 9 runs (12 atoms, 240 k-points, spin-polarised): from 45 s to 2.9 min (both of those: 2 steps) on 16 vCPUs, summing to 16 min."]}}